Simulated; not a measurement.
{"formula": "Co2MnSi", "space_group": "P4/mmm", "property": "orbital make-up of the electronic states", "method": {"name": "r²SCAN, with Löwdin's projections of the states", "program": "our DFT code", "known_error": "In our tests on 61 crystals, our DFT code and VASP agreed within 0.05 eV on a centre and 1 point on a share nine times in ten, but another choice of orbitals often changes a share by 10 to 60% of itself, and typically moves a centre by 0.1 eV, or by 0.3 for an early metal's d and 0.7 for a metal's p."}, "notes": ["Our DFT code projects the states on free atoms' orbitals, made orthogonal by Löwdin's method, and our own script averages over energy, so counts and shares are approximate.", "A shell's centre is the mean energy of the middle 80% of its filled states, over all its element's atoms, and its marks are the means around their 10% and 90% points. Its count includes its share of the bonds, so a formally empty shell has one too.", "Energies are from the Fermi level, and states are counted down to −12 eV, or −17 for Si 3p. A shell may have gaps between its marks, so its centre is a mean and needn't be a level. Weight in a distant band can pull a mark far out, and the centre too.", "Densities of states are of both spins, and are converged to about 5%, except beside narrow peaks and in dips. Those at the Fermi level are averaged over about 0.1 eV, so beside a steep edge they take in its tail.", "The rest of the states lies in shells that aren't named, such as most elements' outer s, or in no orbital, as between the atoms. Most metals' empty p shells aren't projected on, so their neighbours' counts and shares take in part of that weight.", "The remaining notes are on the crystal's structure and ground state.", "r²SCAN puts the magnetic metals Cr, Fe and Co too low in energy beside many of their compounds, so one that has been made can seem unstable, most of all where that element is among its competing phases.", "r²SCAN can give a metal moments that are too large, or that the real one lacks, and can choose the wrong order."], "values": {"filled_shells": {"Co 3d": {"electrons_per_atom": 7.9, "centre_eV": -2.27, "lower_mark_eV": -4.5, "upper_mark_eV": -0.9}, "Mn 3d": {"electrons_per_atom": 5.8, "centre_eV": -2.54, "lower_mark_eV": -4.9, "upper_mark_eV": -1.0}, "Si 3p": {"electrons_per_atom": 3.0, "centre_eV": -4.94, "lower_mark_eV": -7.8, "upper_mark_eV": -2.1}}, "states_at_the_fermi_level_per_eV_per_atom": 0.31, "mean_states_per_eV_per_atom_in_ranges_from_the_fermi_level": {"−1.5 to 0 eV": 1.17, "−0.3 to 0 eV": 0.31, "0 to 0.3 eV": 0.3, "0 to 1.5 eV": 0.29}, "shares_at_the_fermi_level_percent": {"Co 3d": 44, "Mn 3d": 27, "Si 3p": 8, "the rest": 20}, "states_at_the_fermi_level_per_eV_per_atom_of_its_element": {"Co 3d": 0.27, "Mn 3d": 0.34, "Si 3p": 0.1}}, "structure": {"cell": {"a": 3.9, "c": 2.881}, "sites": [["Co", "2e", 0, 0.5, 0.5], ["Mn", "1a", 0, 0, 0], ["Si", "1c", 0.5, 0.5, 0]], "relaxed_in": "r²SCAN", "starting_structure": "a calculated one from the Open Quantum Materials Database"}, "ground_state": {"method": "r²SCAN", "program": "our DFT code", "energy_above_hull_meV_per_atom": 77, "magnetic_order": "ferromagnetic"}, "notes_on_the_results": {"notes": ["Within 1.5 eV of the Fermi level the density of states, per eV and atom and averaged over about 0.1 eV, is highest (2.48) at the lower end of that range. Within 1.5 eV of the Fermi level it is lowest (0.17) at +0.70 eV.", "The remaining notes are on the crystal's structure and ground state.", "The crystal lies 77 meV per atom above another structure of this formula, one from the Materials Project in space group Fm-3m."]}, "run_times": {"this_property": ["Our DFT code, r²SCAN single point with density of states (4 atoms, 972 k-points, 6,647-point k-mesh for the density of states, spin-polarised): 38 s on 4 vCPUs (AMD EPYC)."]}}